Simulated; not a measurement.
{"formula": "C4H10N14O3", "space_group": "P-1", "property": "electric field gradients and quadrupole couplings", "method": {"name": "r²SCAN+rVV10", "program": "dft", "known_error": "In our tests on 74 crystals, 83 quadrupole couplings of various elements lay typically 10% from the measured ones, and within 25% four times in five, though small ones can be far off."}, "notes": ["The gradients are for atoms at rest. Vzz is the tensor's principal value of largest size. A coupling is the size of eQVzz/h, for the isotope's tabulated quadrupole moment Q (Stone, IAEA, INDC(NDS)-0833, 2021). A site's number counts its element's sites in the structure's order.", "Our tests had no ²H, and no ¹⁴N in a molecule. Where water or a CH₃, NH₃ or NH₄ group turns, a measured coupling is an average, and can be far smaller.", "The remaining notes are on the crystal's structure and ground state.", "In a crystal of molecules, the gap in r²SCAN+rVV10 was typically 35 to 45% narrower than by G₀W₀ in our tests."], "caution": "Some of these results are doubtful; see the notes after them.", "structure": {"cell": {"a": 3.626, "b": 10.913, "c": 14.236, "alpha": 96.76, "beta": 94.29, "gamma": 98.22}, "sites": [["C", "2i", 0.0467, 0.0497, 0.2803], ["C", "2i", 0.2079, 0.0899, 0.1982], ["C", "2i", 0.3334, 0.2159, 0.1814], ["C", "2i", 0.3363, 0.334, 0.2391], ["H", "2i", 0.013, 0.6791, 0.9938], ["H", "2i", 0.0799, 0.5846, 0.452], ["H", "2i", 0.1401, 0.4262, 0.8758], ["H", "2i", 0.1112, 0.2834, 0.8115], ["H", "2i", 0.1301, 0.6718, 0.5564], ["H", "2i", 0.1082, 0.8102, 0.0705], ["H", "2i", 0.2963, 0.7636, 0.3832], ["H", "2i", 0.3659, 0.8407, 0.4926], ["H", "2i", 0.4534, 0.3248, 0.9035], ["H", "2i", 0.3778, 0.2767, 0.5366], ["O", "2i", 0.1299, 0.4493, 0.1171], ["O", "2i", 0.1454, 0.8359, 0.2713], ["O", "2i", 0.4037, 0.0889, 0.0604], ["N", "2i", 0.0237, 0.9344, 0.3083], ["N", "2i", 0.0603, 0.6711, 0.4854], ["N", "2i", 0.1053, 0.8775, 0.6567], ["N", "2i", 0.1006, 0.7157, 0.0628], ["N", "2i", 0.1776, 0.3339, 0.8787], ["N", "2i", 0.1399, 0.0621, 0.6106], ["N", "2i", 0.2175, 0.9486, 0.5917], ["N", "2i", 0.2549, 0.0139, 0.1232], ["N", "2i", 0.2406, 0.4363, 0.203], ["N", "2i", 0.2694, 0.5291, 0.2751], ["N", "2i", 0.3593, 0.7537, 0.4537], ["N", "2i", 0.382, 0.4832, 0.3519], ["N", "2i", 0.4257, 0.3643, 0.3324], ["N", "2i", 0.4509, 0.2117, 0.0966]], "relaxed_in": "r²SCAN+rVV10", "starting_structure": "a measured one from the Crystallography Open Database"}, "values": {"sites": {"C1": {"Vzz_1e21_V_per_m2": 1.61, "asymmetry": 0.08}, "C2": {"Vzz_1e21_V_per_m2": 1.61, "asymmetry": 0.49}, "C3": {"Vzz_1e21_V_per_m2": 1.42, "asymmetry": 0.54}, "C4": {"Vzz_1e21_V_per_m2": 1.67, "asymmetry": 0.11}, "H1": {"Vzz_1e21_V_per_m2": 3.04, "asymmetry": 0.18, "isotope": "2H", "quadrupole_coupling_size_MHz": 0.21, "highest_NQR_line_MHz": 0.167}, "H2": {"Vzz_1e21_V_per_m2": 3.29, "asymmetry": 0.18, "isotope": "2H", "quadrupole_coupling_size_MHz": 0.227, "highest_NQR_line_MHz": 0.18}, "H3": {"Vzz_1e21_V_per_m2": 2.48, "asymmetry": 0.08, "isotope": "2H", "quadrupole_coupling_size_MHz": 0.171, "highest_NQR_line_MHz": 0.132}, "H4": {"Vzz_1e21_V_per_m2": 2.49, "asymmetry": 0.06, "isotope": "2H", "quadrupole_coupling_size_MHz": 0.172, "highest_NQR_line_MHz": 0.132}, "H5": {"Vzz_1e21_V_per_m2": 3.18, "asymmetry": 0.19, "isotope": "2H", "quadrupole_coupling_size_MHz": 0.22, "highest_NQR_line_MHz": 0.175}, "H6": {"Vzz_1e21_V_per_m2": 3.27, "asymmetry": 0.18, "isotope": "2H", "quadrupole_coupling_size_MHz": 0.226, "highest_NQR_line_MHz": 0.18}, "H7": {"Vzz_1e21_V_per_m2": 2.66, "asymmetry": 0.06, "isotope": "2H", "quadrupole_coupling_size_MHz": 0.184, "highest_NQR_line_MHz": 0.141}, "H8": {"Vzz_1e21_V_per_m2": 2.52, "asymmetry": 0.08, "isotope": "2H", "quadrupole_coupling_size_MHz": 0.174, "highest_NQR_line_MHz": 0.134}, "H9": {"Vzz_1e21_V_per_m2": 1.92, "asymmetry": 0.1, "isotope": "2H", "quadrupole_coupling_size_MHz": 0.133, "highest_NQR_line_MHz": 0.103}, "H10": {"Vzz_1e21_V_per_m2": 1.9, "asymmetry": 0.09, "isotope": "2H", "quadrupole_coupling_size_MHz": 0.131, "highest_NQR_line_MHz": 0.101}, "O1": {"Vzz_1e21_V_per_m2": 26.2, "asymmetry": 0.2, "isotope": "17O", "quadrupole_coupling_size_MHz": 16.2, "highest_NQR_line_MHz": 4.82}, "O2": {"Vzz_1e21_V_per_m2": 26.1, "asymmetry": 0.28, "isotope": "17O", "quadrupole_coupling_size_MHz": 16.2, "highest_NQR_line_MHz": 4.78}, "O3": {"Vzz_1e21_V_per_m2": 19.8, "asymmetry": 0.41, "isotope": "17O", "quadrupole_coupling_size_MHz": 12.3, "highest_NQR_line_MHz": 3.57}, "N1": {"Vzz_1e21_V_per_m2": -5.02, "asymmetry": 0.57, "Vzz_axis": "at 90° to its shortest bond (to O)", "isotope": "14N", "quadrupole_coupling_size_MHz": 2.48, "highest_NQR_line_MHz": 2.22}, "N2": {"Vzz_1e21_V_per_m2": 10.9, "asymmetry": 0.98, "isotope": "14N", "quadrupole_coupling_size_MHz": 5.4, "highest_NQR_line_MHz": 5.38}, "N3": {"Vzz_1e21_V_per_m2": -8.86, "asymmetry": 0.36, "Vzz_axis": "at 43° to its shortest bond (to C)", "isotope": "14N", "quadrupole_coupling_size_MHz": 4.38, "highest_NQR_line_MHz": 3.68}, "N4": {"Vzz_1e21_V_per_m2": 11.1, "asymmetry": 1.0, "isotope": "14N", "quadrupole_coupling_size_MHz": 5.49, "highest_NQR_line_MHz": 5.48}, "N5": {"Vzz_1e21_V_per_m2": 6.58, "asymmetry": 0.11, "Vzz_axis": "towards a neighbouring N", "isotope": "14N", "quadrupole_coupling_size_MHz": 3.25, "highest_NQR_line_MHz": 2.53}, "N6": {"Vzz_1e21_V_per_m2": 7.87, "asymmetry": 0.94, "Vzz_axis": "at 44° to its shortest bond (to N)", "isotope": "14N", "quadrupole_coupling_size_MHz": 3.89, "highest_NQR_line_MHz": 3.83}, "N7": {"Vzz_1e21_V_per_m2": -8.1, "asymmetry": 0.68, "Vzz_axis": "at 56° to its shortest bond (to N)", "isotope": "14N", "quadrupole_coupling_size_MHz": 4.01, "highest_NQR_line_MHz": 3.69}, "N8": {"Vzz_1e21_V_per_m2": -10.2, "asymmetry": 0.93, "Vzz_axis": "at 29° to its shortest bond (to C)", "isotope": "14N", "quadrupole_coupling_size_MHz": 5.04, "highest_NQR_line_MHz": 4.95}, "N9": {"Vzz_1e21_V_per_m2": -4.52, "asymmetry": 0.66, "Vzz_axis": "at 90° to its shortest bond (to O)", "isotope": "14N", "quadrupole_coupling_size_MHz": 2.23, "highest_NQR_line_MHz": 2.04}, "N10": {"Vzz_1e21_V_per_m2": 7.94, "asymmetry": 0.86, "Vzz_axis": "at 45° to its shortest bond (to N)", "isotope": "14N", "quadrupole_coupling_size_MHz": 3.92, "highest_NQR_line_MHz": 3.79}, "N11": {"Vzz_1e21_V_per_m2": 6.31, "asymmetry": 0.19, "Vzz_axis": "towards a neighbouring N", "isotope": "14N", "quadrupole_coupling_size_MHz": 3.12, "highest_NQR_line_MHz": 2.49}, "N12": {"Vzz_1e21_V_per_m2": -8.4, "asymmetry": 0.63, "Vzz_axis": "at 56° to its shortest bond (to N)", "isotope": "14N", "quadrupole_coupling_size_MHz": 4.15, "highest_NQR_line_MHz": 3.77}, "N13": {"Vzz_1e21_V_per_m2": -8.76, "asymmetry": 0.37, "Vzz_axis": "at 63° to its shortest bond (to N)", "isotope": "14N", "quadrupole_coupling_size_MHz": 4.33, "highest_NQR_line_MHz": 3.65}, "N14": {"Vzz_1e21_V_per_m2": -10.8, "asymmetry": 0.76, "Vzz_axis": "at 29° to its shortest bond (to C)", "isotope": "14N", "quadrupole_coupling_size_MHz": 5.35, "highest_NQR_line_MHz": 5.03}}}, "ground_state": {"method": "r²SCAN+rVV10", "program": "dft", "energy_above_hull_meV_per_atom": 462, "magnetic_order": "none"}, "notes_on_the_results": {"notes": ["By Löwdin's projections, N14's p orbital along the axis of Vzz holds 1.51 electrons, and the two across it 1.03 each on average; N2's p orbital along the axis of Vzz holds 1.00 electrons, and the two across it 1.53 each on average; N4's p orbital along the axis of Vzz holds 1.00 electrons, and the two across it 1.54 each on average. These counts move charge from anions to cations, so they compare only between sites with like neighbours, and to about 0.03 electron. In our tests such counts followed large changes of a gradient, but not always those of about 10%.", "Where the asymmetry is near 1, Vzz's sign and axis say little.", "The remaining notes are on the crystal's structure and ground state.", "Its volume ends 5% smaller than in the measured structure from which it began. The calculation leaves out thermal and zero-point expansion."]}, "run_times": {"this_property": ["r²SCAN+rVV10 single point with electric field gradients (62 atoms, 80 k-points): 58 s on 16 vCPUs (Intel Xeon).", "r²SCAN+rVV10 single point (62 atoms, 80 k-points): 45 s on 16 vCPUs (Intel Xeon).", "Together these used 27 vCPU-minutes."]}}